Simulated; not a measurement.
{"formula": "ZnAlON", "space_group": "Pca2_1", "property": "Pockels effect", "method": {"name": "r²SCAN perturbation theory for χ⁽²⁾, the Raman tensors, the Born charges and the vibrations at Γ, in a clamped cell at 0 K and at low optical frequency", "program": "The DFT code, with our own scripts for combining those by Veithen, Gonze and Ghosez's formula", "known_error": "In our tests on ten bulk crystals with gaps over 1.5 eV in r²SCAN, a main entry was typically 16% from the measured one and 0.6 to 1.3 times it, but three or four times off against films of AlN and GaN, and other entries were rougher."}, "notes": ["r is in Voigt's notation, with x, y and z along a, b and c. Symmetry gives the entries that aren't listed, and all change sign in the inverted crystal.", "Each largest value is over all polarisations of the light and directions of the field. The field's sense, which isn't given, is the one that makes r positive, and its parts' signs follow that.", "A field E changes the refractive index n by −n³rE/2.", "r²SCAN can make the gap of an oxide of Zn far too narrow and the electrons' response too large, as in our tests it made ZnO's d₃₃ three times what Zu et al. (arXiv:2304.14532) measured.", "The remaining notes are on the crystal's structure and ground state.", "The gap in r²SCAN is typically 20 to 30% too narrow, by our tests."], "values": {"largest_r_pm_per_V": 1.87, "largest_n3r_pm_per_V": 15.9, "largest_n3r_over_the_permittivity_along_the_field_pm_per_V": 1.58, "of_the_largest_r": {"light_polarised": "along c", "field": "along c", "electrons_part_pm_per_V": 1.05, "ions_part_pm_per_V": 0.82, "clamped_permittivity_along_the_field": 10.0, "vibrations_that_give_most": [{"frequency_cm-1": 699, "part_pm_per_V": 0.58, "kinetic_energy": "66% on N and 27% on Al"}, {"frequency_cm-1": 390, "part_pm_per_V": 0.24, "kinetic_energy": "59% on Al and 31% on O"}, {"frequency_cm-1": 198, "part_pm_per_V": -0.16, "kinetic_energy": "60% on Zn, 24% on Al and 13% on N"}]}, "r_pm_per_V": {"r33": 1.87, "r23": -0.87, "r13": -0.58, "r42": -0.44, "r51": -0.28}, "electrons_parts_pm_per_V": {"r33": 1.05, "r23": -0.03, "r13": 0.1, "r42": -0.03, "r51": 0.1}, "ions_parts_pm_per_V": {"r33": 0.82, "r23": -0.84, "r13": -0.68, "r42": -0.41, "r51": -0.38}, "refractive_indices_for_light_polarised": {"along a": 2.02, "along b": 2.02, "along c": 2.039}}, "structure": {"cell": {"a": 5.477, "b": 6.311, "c": 5.097}, "sites": [["Zn", "4a", 0.0759, 0.1397, 0], ["Al", "4a", 0.0864, 0.6173, 0.0008], ["O", "4a", 0.0664, 0.1388, 0.4019], ["N", "4a", 0.0964, 0.6099, 0.3679]], "relaxed_in": "r²SCAN", "starting_structure": "a calculated one from the Open Quantum Materials Database"}, "ground_state": {"method": "r²SCAN", "program": "dft", "energy_above_hull_meV_per_atom": 9, "magnetic_order": "none"}, "notes_on_the_results": {"notes": ["The electrons' response keeps r²SCAN's own gap, which is about 2.7 eV on its k-mesh, though a mesh can miss the band edges. The cell is clamped, as above its acoustic resonances, so the part that a piezoelectric strain adds is left out.", "The product n³r is largest for about the same light and field as r.", "The ratio of n³r to the clamped permittivity along the field is largest for about the same light and field as r.", "The remaining notes are on the crystal's structure and ground state.", "The crystal lies 9 meV per atom above another structure of this formula, one from OQMD in space group Pmc2_1."]}, "run_times": {"this_property": ["r²SCAN DFPT Raman tensors and χ⁽²⁾ with their ground state (16 atoms, 100 k-points, further k-points of its own for the field's response): 54 s on 16 vCPUs (AMD EPYC).", "r²SCAN DFPT Γ-point phonons, permittivity and Born charges with their ground state (16 atoms, 96 k-points, further k-points of its own for the field's response): 36 s on 16 vCPUs (AMD EPYC).", "Together these used 24 vCPU-minutes."]}}